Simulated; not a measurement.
{"formula": "NaInTe2", "space_group": "I4/mcm", "property": "phonon spectrum", "method": {"name": "harmonic phonons by finite displacements in r²SCAN+rVV10", "program": "The DFT code for the forces and phonopy 4.13 for the interpolation, with our own scripts for the force constants and sums", "known_error": "In our tests of r²SCAN on insulators without moments, the highest optical frequency at Γ, without any longitudinal shift, was typically 1.3% from the measured one (91 crystals) and the entropy at 298 K 1.2% (62), with nine in ten within about 6 and 4%, but one soft polar mode was 30% too low."}, "notes": ["The force constants are from frozen waves at 4 distinct wavevectors, on a superlattice that is at least 13 Å across.", "The LO–TO splitting is from Born charges and ε∞ found by perturbation theory with r²SCAN.", "The sums over the modes are given whether or not the crystal survives to each temperature, and leave out anharmonicity and thermal expansion.", "An instability between the calculated wavevectors could be missed, as could a weak one to a uniform strain.", "The Debye temperature is that of a Debye spectrum with the same mean frequency, and can lie far from the usual one, which rests on the sound waves.", "A negative frequency is an imaginary one.", "Wavevectors q are in the reciprocal axes of the conventional cell.", "The values leave out spin–orbit coupling.", "The remaining notes are on the crystal's structure and ground state.", "Without spin–orbit coupling, a narrow gap in r²SCAN+rVV10 of a compound of Sb, Te, Hg or Tl can be too wide as well as too narrow."], "caution": "Some of these results are doubtful; see the notes after them.", "structure": {"cell": {"a": 8.279, "c": 7.198}, "sites": [["Na", "4a", 0, 0, 0.25], ["In", "4b", 0, 0.5, 0.25], ["Te", "8h", 0.1855, 0.6855, 0]], "relaxed_in": "r²SCAN+rVV10", "starting_structure": "a measured one from the Crystallography Open Database"}, "values": {"has_imaginary_modes": false, "highest_frequency_cm-1": 199, "optical_frequencies_at_gamma_cm-1": [49, 51, 51, 59, 65, 66, 66, 68, 68, 90, 90, 91, 105, 127, 132, 142, 142, 146, 165, 165, 194], "frequencies_at_zone_boundary_cm-1": {"q = (1/2, 1/2, 0)": [26, 32, 37, 44, 53, 54, 56, 63, 68, 69, 73, 74, 90, 91, 111, 111, 133, 135, 138, 142, 148, 167, 178, 195], "q = (0, 0, 1)": [32, 42, 42, 45, 48, 50, 50, 66, 66, 76, 76, 79, 90, 95, 95, 115, 137, 138, 138, 139, 149, 184, 184, 199], "q = (1/2, 0, 1/2)": [34, 34, 45, 45, 61, 61, 62, 62, 69, 69, 84, 84, 84, 84, 102, 102, 123, 123, 141, 141, 172, 172, 180, 180]}, "dispersion_cm-1": {"(ζ, 0, 0)": {"ζ = 0": [0, 0, 0, 49, 51, 51, 59, 65, 66, 67, 68, 68, 90, 91, 105, 120, 127, 132, 142, 142, 146, 165, 183, 194], "ζ = 1/4*": [15, 17, 24, 48, 49, 53, 60, 62, 66, 68, 70, 70, 85, 96, 107, 116, 129, 133, 141, 142, 147, 167, 182, 194], "ζ = 1/2*": [26, 30, 42, 46, 50, 53, 53, 64, 69, 69, 71, 72, 83, 98, 107, 111, 133, 135, 140, 141, 148, 173, 181, 195], "ζ = 3/4*": [33, 35, 43, 49, 50, 50, 51, 64, 67, 73, 74, 77, 87, 97, 98, 114, 136, 138, 139, 139, 149, 180, 182, 197], "ζ = 1": [32, 42, 42, 45, 48, 50, 50, 66, 66, 76, 76, 79, 90, 95, 95, 115, 137, 138, 138, 139, 149, 184, 184, 199]}, "(ζ, ζ, 0)": {"ζ = 0": [0, 0, 0, 49, 51, 51, 59, 65, 66, 67, 68, 68, 90, 91, 105, 120, 127, 132, 142, 142, 146, 165, 183, 194], "ζ = 1/8*": [2, 10, 21, 48, 51, 52, 60, 62, 67, 68, 68, 69, 90, 91, 106, 119, 128, 133, 142, 142, 146, 165, 182, 194], "ζ = 1/4*": [11, 19, 38, 47, 49, 54, 56, 62, 67, 68, 70, 71, 90, 92, 108, 116, 130, 134, 140, 142, 147, 166, 181, 195], "ζ = 3/8*": [21, 27, 42, 49, 50, 52, 55, 63, 68, 68, 72, 73, 90, 92, 110, 113, 132, 134, 139, 142, 147, 166, 179, 195], "ζ = 1/2": [26, 32, 37, 44, 53, 54, 56, 63, 68, 69, 73, 74, 90, 91, 111, 111, 133, 135, 138, 142, 148, 167, 178, 195]}, "(0, 0, ζ)": {"ζ = 0": [0, 0, 0, 51, 51, 59, 63, 65, 66, 66, 68, 68, 90, 90, 91, 105, 127, 132, 142, 142, 165, 165, 177, 194], "ζ = 1/4*": [-8, -8, 38, 50, 50, 56, 67, 69, 69, 73, 73, 75, 78, 88, 88, 115, 118, 129, 143, 143, 168, 168, 179, 189], "ζ = 1/2*": [8, 8, 48, 48, 48, 55, 68, 72, 74, 74, 81, 81, 84, 84, 96, 107, 121, 126, 142, 142, 174, 174, 176, 186], "ζ = 3/4*": [30, 30, 38, 46, 49, 49, 65, 72, 72, 77, 78, 78, 86, 91, 91, 115, 132, 133, 140, 140, 159, 180, 180, 195], "ζ = 1": [32, 42, 42, 45, 48, 50, 50, 66, 66, 76, 76, 79, 90, 95, 95, 115, 137, 138, 138, 139, 149, 184, 184, 199]}}, "density_of_states": {"bin_width_cm-1": 10, "percent_of_modes": [0, 1, 2, 6, 8, 9, 11, 11, 8, 4, 2, 4, 5, 5, 7, 1, 3, 7, 3, 2]}, "mean_frequency_cm-1": 96, "mean_frequency_by_element_cm-1": {"Na": 86, "In": 115, "Te": 91}, "debye_temperature_of_the_mean_frequency_K": 184, "widest_gap_cm-1": 0, "zero_point_energy_meV_per_atom": 17.8, "vibrational_free_energy_meV_per_atom": {"50 K": 16, "100 K": 7, "200 K": -25, "298 K": -70, "600 K": -250, "1000 K": -549}, "vibrational_entropy_J_per_K_mol_atoms": {"50 K": 10.3, "100 K": 22.7, "200 K": 38.4, "298 K": 48.0, "600 K": 65.3, "1000 K": 77.9}, "isochoric_heat_capacity_J_per_K_mol_atoms": {"50 K": 14.3, "100 K": 20.9, "200 K": 23.8, "298 K": 24.4, "600 K": 24.8, "1000 K": 24.9}, "isochoric_specific_heat_at_298_K_J_per_g_K": 0.248, "mean_on_site_force_constant_N_per_m": {"Na": 11, "In": 113, "Te": 79}, "rms_displacement_along_one_axis_at_298_K_Å": null, "rms_displacement_along_one_axis_at_0_K_Å": null, "rms_displacement_by_axis_at_298_K_Å": null}, "ground_state": {"method": "r²SCAN+rVV10", "program": "dft", "energy_above_hull_meV_per_atom": 0, "magnetic_order": "none"}, "notes_on_the_results": {"notes": ["No mode is imaginary at the wavevectors that were calculated. Between them the interpolation dips to 9i cm⁻¹ in a few modes, which is probably its own error. Calculated directly at q = (0, 0, 1/3), where it gave 9i, the lowest mode is 20 cm⁻¹.", "The optical frequencies at Γ are without the shift of the longitudinal modes, which takes none above the highest.", "The zone's boundary is listed only where a wave doubles the cell. The softest mode there has 69% of its kinetic energy on Te and 31% on In, and moves the atoms mostly perpendicular to c.", "The spectrum has no gap wider than 6 cm⁻¹.", "The displacements are unsettled and may be far off, and the sums at 50 to 200 K are less sure than the rest, since they rest on the longest waves, which the interpolation makes too soft.", "The dispersion's lines are in the reciprocal axes of the conventional cell, and run from Γ up to the wave that doubles the primitive cell. A point with * is interpolated, which is least sure for the lowest branches, and can make a real mode imaginary. At ζ = 0 the longitudinal modes have their shift for that direction. Here the interpolation may well make the lowest modes too soft.", "The remaining notes are on the crystal's structure and ground state.", "Only estimates put some other structures of this formula higher, so one may still be lower. They rest partly on a stored DFT result in the DFT code's r²SCAN, shifted by a fit to the scale of the DFT code's r²SCAN+rVV10, and partly on a structure that a learned potential relaxed, and DFT didn't."]}, "run_times": {"this_property": ["r²SCAN+rVV10 single point, 9 runs: from 13 s (8 atoms, 6×6×6 k-mesh) to 2.7 min (16 atoms, 108 k-points) on 4 vCPUs (Intel Xeon), summing to 13 min.", "r²SCAN+rVV10 single point, 13 runs: from 9 s (8 atoms, 6×6×6 k-mesh) to 77 s (48 atoms, 36 k-points) on 16 vCPUs (AMD EPYC), summing to 7.2 min.", "r²SCAN DFPT permittivity and Born charges with their ground state (8 atoms, 5×5×5 k-mesh, further k-points of its own for the field's response): 35 s on 16 vCPUs (AMD EPYC).", "phonopy, phonon spectrum and thermal properties from given force constants (8 atoms): 2 s on 4 vCPUs (Intel Xeon).", "phonopy, phonon density of states from given force constants (8 atoms): 2 s on 4 vCPUs (AMD EPYC).", "phonopy, phonon dispersion from given force constants (8 atoms): 1 s on 4 vCPUs (Intel Xeon).", "Together these used 3.0 vCPU-hours."]}}